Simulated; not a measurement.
{"material": "amorphous Nb₇₃Ge₂₇ oxide", "nominal_atomic_percent": {"Ge": 8.02, "Nb": 21.69, "O": 70.28}, "how_its_cells_were_made": "The learned potential PET-MAD-S 1.6 cooled 6 melts of about 101 atoms (starting temperature 3200 to 3800 K) at 69 to 83 K/ps, with its pressure corrected to DFT's, to 45% of their starting temperature, and then to 300 K in a few ps. VASP, in r²SCAN+rVV10 without spin, then relaxed each glass's atoms and volume at 0 K. Springs kept the hot anions from pairing. So fast a quench leaves more disorder than a real glass has, and the composition may really crystallise or unmix.", "cell": "Number 3 of 6. One cell's values scatter about the glass's.", "atoms_in_the_cell": {"Ge": 8, "Nb": 22, "O": 71}, "structure": {"method": "A learned potential's quench, last relaxed in r²SCAN+rVV10 by our DFT code.", "cubic_cell_side_angstrom": 12.091, "positions_angstrom": {"Ge": [[10.11, 5.37, 0.16], [10.19, 0.29, 3.85], [6.15, 4.15, 2.05], [8.18, 1.44, 10.93], [4.25, 11.35, 11.76], [6.72, 4.18, 11.0], [5.95, 7.21, 2.11], [0.67, 3.67, 3.39]], "Nb": [[3.14, 3.2, 5.73], [1.68, 11.07, 8.43], [11.15, 6.56, 5.69], [9.16, 7.11, 3.31], [10.82, 1.99, 1.12], [0.65, 8.32, 7.78], [11.7, 0.19, 10.68], [0.02, 6.71, 1.86], [2.98, 8.95, 1.46], [6.71, 2.46, 4.87], [6.89, 10.58, 9.45], [4.13, 2.09, 9.91], [1.45, 5.35, 7.22], [0.61, 2.52, 8.43], [4.78, 0.11, 6.96], [11.67, 10.36, 1.37], [10.31, 3.05, 5.88], [6.06, 0.89, 1.73], [4.69, 9.45, 4.61], [10.15, 9.57, 9.91], [7.57, 10.26, 3.5], [7.54, 7.32, 11.01]], "O": [[11.04, 8.4, 8.87], [2.59, 2.58, 9.12], [4.38, 8.07, 5.55], [12.02, 2.01, 10.16], [1.28, 9.33, 9.28], [7.11, 3.71, 3.43], [0.23, 2.55, 2.08], [5.7, 10.98, 10.9], [10.78, 1.2, 5.15], [5.11, 3.47, 10.78], [6.03, 10.88, 7.89], [7.14, 4.33, 0.61], [5.17, 5.59, 2.22], [11.28, 6.9, 3.67], [6.17, 1.04, 6.13], [6.54, 1.09, 3.56], [3.3, 4.8, 6.67], [11.29, 8.58, 1.62], [2.21, 3.2, 4.06], [8.79, 11.47, 4.29], [6.04, 8.68, 3.17], [0.83, 4.44, 8.76], [4.59, 11.89, 1.33], [11.74, 6.06, 0.09], [7.1, 11.21, 2.01], [11.84, 0.42, 0.6], [1.22, 10.01, 6.93], [9.8, 1.18, 11.52], [9.25, 6.91, 5.13], [10.86, 11.36, 9.3], [6.48, 10.29, 4.97], [10.25, 4.85, 6.31], [5.05, 3.28, 5.19], [4.43, 7.85, 1.32], [0.85, 5.15, 2.5], [1.29, 11.67, 10.38], [2.13, 7.13, 7.66], [3.52, 1.52, 6.48], [3.33, 9.91, 11.92], [8.43, 2.77, 5.68], [6.57, 5.78, 10.31], [11.86, 6.43, 7.57], [6.71, 8.65, 9.98], [8.63, 9.94, 8.9], [1.34, 10.27, 1.44], [9.71, 1.42, 2.49], [8.96, 5.83, 11.1], [8.88, 8.93, 3.02], [9.14, 8.46, 11.08], [1.35, 3.23, 6.63], [3.46, 11.39, 8.36], [11.18, 11.22, 2.99], [10.23, 3.65, 0.46], [5.18, 1.34, 8.68], [3.38, 9.58, 3.15], [6.93, 7.53, 0.62], [0.97, 0.69, 7.93], [9.96, 6.06, 1.81], [7.12, 1.27, 0.25], [11.57, 8.32, 6.1], [4.11, 11.0, 5.68], [0.76, 5.59, 5.44], [10.98, 10.42, 11.6], [10.96, 2.55, 7.57], [5.26, 2.63, 1.77], [7.85, 3.04, 10.28], [3.64, 0.76, 11.15], [11.29, 3.65, 4.3], [7.81, 0.15, 9.85], [7.47, 6.52, 2.95], [1.66, 7.6, 1.55]]}}, "density": {"method": "The volume that VASP's r²SCAN+rVV10 gave after the learned potential's quench.", "known_error": "It was 4% from the measured density (root mean square) in 45 oxide glasses and dense films.", "g_per_cm3": 3.53}, "thermal_conductivity": {"method": "Calculated by the harmonic theory of Allen and Feldman, in r²SCAN+rVV10 without spin, by our plane-wave PAW DFT code. That relaxed the cell's atoms again at its volume, to 0.003 eV/Å, and found its force constants by perturbation theory, at 500 eV and Γ. They were interpolated to 4×4×4 wavevectors, with the long-ranged forces of the Born charges. A mode's diffusivity sums its couplings to the others by the heat flux, and we gave that sum's delta function a Gaussian's standard deviation of 1.1 meV, which is four spacings of the lower half of the modes. The modes have Bose–Einstein statistics, and the structure is frozen at every temperature. Anharmonicity, the long free paths of sound waves, any electrons' heat and a film's interfaces are left out.", "known_error": "It usually reads low, and it failed its check on films. For about 55 bulk oxide glasses at room temperature, it gave a median 0.8 of the measured value, and 0.65 to 1.1 for eight in ten. About a quarter of those were measured as diffusivities, which we multiplied by our own heat capacities. For 19 oxide and nitride films the median was 0.8 too, but that range was 0.5 to 1.6, and it predicted the changes between one laboratory's films no better than assuming none. In–Zn and In–Ga–Zn oxides read 0.45 to 0.75, and no oxide of Hf or Zr could be checked. Other temperatures are nearly unchecked, and the cold values can be much lower still, as Si₃N₄'s was at 100 K.", "at_300_k_w_per_m_k": 0.583, "along_x_y_and_z_at_300_k_w_per_m_k": [0.591, 0.712, 0.446], "by_temperature_w_per_m_k": {"100 K": 0.327, "150 K": 0.428, "200 K": 0.497, "250 K": 0.547, "300 K": 0.583, "400 K": 0.63, "500 K": 0.658, "600 K": 0.675}}, "dielectric_response": {"method": "Perturbation theory in r²SCAN+rVV10 by our DFT code, on a shifted 2×2×2 mesh, with the ions' part from the harmonic modes at Γ. One soft mode can dominate that part in a cell.", "known_error": "These weren't themselves checked against measurements. In 356 oxide cells both constants were a median 2% above those of a method in VASP, whose static constant erred by about 25% against measured oxides. That one was 1.6 to 1.8 times too high for five of nine films with much La or Zr, and only 0.4 to 0.6 of the four highest measured constants, those of Nb₂O₅, SrTa₂O₆, LaLuO₃ and a bismuth borate.", "electronic_dielectric_constant": 3.44, "static_dielectric_constant": 13.4, "mean_born_charges_e": {"Ge": 4.0, "Nb": 5.7, "O": -2.22}}, "run_times": ["r²SCAN+rVV10 relaxation, perturbation theory with a field and Allen–Feldman sums in our DFT code (101 atoms): 808 s on 16 vCPUs (AMD EPYC)."]}